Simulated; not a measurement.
{"formula": "SrCa2MgAg4", "space_group": "R-3m", "property": "orbital make-up of the electronic states", "method": {"name": "r²SCAN, with Löwdin's projections of the states", "program": "our DFT code", "known_error": "In our tests on 61 crystals, our DFT code and VASP agreed within 0.05 eV on a centre and 1 point on a share nine times in ten, but another choice of orbitals often changes a share by 10 to 60% of itself, and typically moves a centre by 0.1 eV, or by 0.3 for an early metal's d and 0.7 for a metal's p."}, "notes": ["Our DFT code projects the states on free atoms' orbitals, made orthogonal by Löwdin's method, and our own script averages over energy, so counts and shares are approximate.", "A shell's centre is the mean energy of the middle 80% of its filled states, over all its element's atoms, and its marks are the means around their 10% and 90% points. Its count includes its share of the bonds, so a formally empty shell has one too.", "Energies are from the Fermi level, and states are counted down to −12 eV. A shell may have gaps between its marks, so its centre is a mean and needn't be a level. Weight in a distant band can pull a mark far out, and the centre too.", "Densities of states are of both spins, and are converged to about 5%, except beside narrow peaks and in dips. Those at the Fermi level are averaged over about 0.1 eV, so beside a steep edge they take in its tail.", "The empty d shells of Sr and Ca are projected on for the shares, and not for the counts.", "The d shells of Sr and Ca are wide enough to take in part of the neighbours' states, so their weight at the Fermi level can be too high."], "caution": "Some of these results are doubtful; see the notes after them.", "values": {"filled_shells": {"Ag 4d": {"electrons_per_atom": 9.9, "centre_eV": -5.05, "lower_mark_eV": -5.4, "upper_mark_eV": -4.6}}, "states_at_the_fermi_level_per_eV_per_atom": 0.56, "mean_states_per_eV_per_atom_in_ranges_from_the_fermi_level": {"−1.5 to 0 eV": 0.36, "−0.3 to 0 eV": 0.5, "0 to 0.3 eV": 0.59, "0 to 1.5 eV": 0.54}, "shares_at_the_fermi_level_percent": {"Ca 3d": 28, "Sr 4d": 19, "Ag 4d": 2, "the rest": 51}, "states_at_the_fermi_level_per_eV_per_atom_of_its_element": {"Sr 4d": 0.85, "Ca 3d": 0.62, "Ag 4d": 0.027}}, "structure": {"cell": {"a": 5.141, "c": 26.159}, "sites": [["Sr", "3a", 0, 0, 0], ["Ca", "6c", 0, 0, 0.2414], ["Mg", "3b", 0, 0, 0.5], ["Ag", "6c", 0, 0, 0.1265], ["Ag", "6c", 0, 0, 0.3934]], "relaxed_in": "r²SCAN", "starting_structure": "a calculated one from the Alexandria database"}, "ground_state": {"method": "r²SCAN", "program": "our DFT code", "energy_above_hull_meV_per_atom": 69, "magnetic_order": "none"}, "notes_on_the_results": {"notes": ["Within 1.5 eV of the Fermi level the density of states, per eV and atom and averaged over about 0.1 eV, is highest (0.66) at +0.35 eV. Within 1.5 eV of the Fermi level it is lowest (0.28) at −1.10 eV.", "The rest of the states lies in shells that aren't named, such as most elements' outer s, or in no orbital, as between the atoms. At the Fermi level it is so large that the named shells are a poor description. Most metals' empty p shells aren't projected on, so their neighbours' counts and shares take in part of that weight."]}, "run_times": {"this_property": ["Our DFT code, r²SCAN single point with density of states, 2 runs (8 atoms, 8×8×8 k-mesh, 15×15×15 k-mesh for the density of states): 16 to 49 s each on 16 vCPUs.", "Of these, the runs added for the analysis of the shells (methods run: r²SCAN) used 4.3 vCPU-minutes.", "Of these, the runs added for the analysis of the Fermi level (methods run: r²SCAN) used 13 vCPU-minutes.", "A calculation may also rest on runs that weren't added for it."]}}